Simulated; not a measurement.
{"formula": "ZrNi9Sn2", "space_group": "P4/mmm", "property": "orbital make-up of the electronic states", "method": {"name": "r²SCAN, with Löwdin's projections of the states", "program": "our DFT code", "known_error": "In our tests on 61 crystals, our DFT code and VASP agreed within 0.05 eV on a centre and 1 point on a share nine times in ten, but another choice of orbitals often changes a share by 10 to 60% of itself, and typically moves a centre by 0.1 eV, or by 0.3 for an early metal's d and 0.7 for a metal's p."}, "notes": ["Our DFT code projects the states on free atoms' orbitals, made orthogonal by Löwdin's method, and our own script averages over energy, so counts and shares are approximate.", "A shell's centre is the mean energy of the middle 80% of its filled states, over all its element's atoms, and its marks are the means around their 10% and 90% points. Its count includes its share of the bonds, so a formally empty shell has one too.", "Energies are from the Fermi level, and states are counted down to −12 eV, or −17 for Zr 4d, Sn 5s and Sn 5p. A shell may have gaps between its marks, so its centre is a mean and needn't be a level. Weight in a distant band can pull a mark far out, and the centre too.", "Densities of states are of both spins, and are converged to about 5%, except beside narrow peaks and in dips. Those at the Fermi level are averaged over about 0.1 eV, so beside a steep edge they take in its tail.", "The rest of the states lies in shells that aren't named, such as most elements' outer s, or in no orbital, as between the atoms. Most metals' empty p shells aren't projected on, so their neighbours' counts and shares take in part of that weight.", "These states are calculated without spin–orbit coupling, which would split Sn 5p."], "values": {"filled_shells": {"Zr 4d": {"electrons_per_atom": 3.3, "centre_eV": -3.03, "lower_mark_eV": -4.7, "upper_mark_eV": -1.2}, "Ni 3d": {"electrons_per_atom": 8.9, "centre_eV": -1.82, "lower_mark_eV": -3.4, "upper_mark_eV": -0.6}, "Sn 5s": {"electrons_per_atom": 1.5, "centre_eV": -8.6, "lower_mark_eV": -10.6, "upper_mark_eV": -3.1}, "Sn 5p": {"electrons_per_atom": 3.0, "centre_eV": -4.58, "lower_mark_eV": -7.1, "upper_mark_eV": -2.0}}, "states_at_the_fermi_level_per_eV_per_atom": 0.32, "mean_states_per_eV_per_atom_in_ranges_from_the_fermi_level": {"−1.5 to 0 eV": 2.09, "−0.3 to 0 eV": 0.92, "0 to 0.3 eV": 0.21, "0 to 1.5 eV": 0.45}, "shares_at_the_fermi_level_percent": {"Ni 3d": 78, "Sn 5p": 9, "Zr 4d": 3, "Sn 5s": 1, "the rest": 9}, "states_at_the_fermi_level_per_eV_per_atom_of_its_element": {"Zr 4d": 0.11, "Ni 3d": 0.33, "Sn 5s": 0.028, "Sn 5p": 0.17}}, "structure": {"cell": {"a": 3.708, "c": 11.023}, "sites": [["Zr", "1a", 0, 0, 0], ["Ni", "1c", 0.5, 0.5, 0], ["Ni", "2e", 0, 0.5, 0.5], ["Ni", "2h", 0.5, 0.5, 0.3355], ["Ni", "4i", 0, 0.5, 0.1676], ["Sn", "2g", 0, 0, 0.3337]], "relaxed_in": "r²SCAN", "starting_structure": "a calculated one from the Alexandria database"}, "ground_state": {"method": "r²SCAN", "program": "our DFT code", "energy_above_hull_meV_per_atom": 12, "magnetic_order": "none"}, "notes_on_the_results": {"notes": ["Within 1.5 eV of the Fermi level the density of states, per eV and atom and averaged over about 0.1 eV, is highest (3.78) at −1.20 eV. It stays above half of that from −2.28 to −0.68 eV, which reaches beyond those 1.5 eV. Within 1.5 eV of the Fermi level it is lowest (0.20) at +0.15 eV."]}, "run_times": {"this_property": ["Our DFT code, r²SCAN single point with density of states (12 atoms, 400 k-points, 1,944-point k-mesh for the density of states): 30 s on 16 vCPUs (AMD EPYC)."]}}